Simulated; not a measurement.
{"step": "CHCOH* → CHCO* + H*", "face": "Cu(111)", "about": "Part of a network of reactions for the thermal atomic layer deposition of Cu on itself. The slab was cut from the crystal at rev-vdW-DF2's lattice (a = 3.608 Å), and is 6.2 Å thick, with its lowest 50% of atoms held. In rev-vdW-DF2's tests of this slab with Cl, CO and an adatom, a finer k-mesh than the energies' moved an energy of adsorption by up to 0.02 eV (1.4%), a wider cell (where the site was the same) by 0.03 eV (2.2%), and more held layers by 0.04 eV (3.0%), where the percentages are of those energies' mean size.", "method": "Plane-wave PAW DFT in our DFT code. rev-vdW-DF2 made the structures and vibrations, from starts that learned potentials proposed, and r²SCAN+rVV10, optB88-vdW and RPBE are single points on those structures. optB88-vdW is close kin to rev-vdW-DF2, so their agreement shows little, and RPBE has no dispersion, so it binds large fragments too weakly. A star marks what is adsorbed. Each fragment is alone in its cell on a clean face, where a film that grows is crowded and rough. Energies are electronic, with no zero-point energy unless they say so. The slab is Cu64, with its lowest 32 atoms held, in a cell of 0.90 nm² by 22.5 Å, with a dipole correction. Its k-mesh is 2×2 shifted for structures and 4×4 shifted for energies, which are extrapolated from a Gaussian smearing of 0.2 eV. Each energy had a search for lower electronic states. rev-vdW-DF2's also tested for a magnet, and the other methods have spin only where it found one. Wavenumbers are with the slab held still, so by the reduced mass the stretch of a bond to one of its atoms is too low, by up to about half where that atom is much the lighter. Reactants and products are each at their lowest found, and apart, from runs that aren't among those timed here. Free molecules and solids were relaxed in rev-vdW-DF2 too, in cells and meshes of their own, and each method has one cutoff for them and the slab. Atoms count as bonded within 1.22 times the sum of their covalent radii plus 0.1 Å, and hollows of different stacking aren't told apart.", "search": "The learned potential PET-MAD began 18 scans and 40 guesses with the bonds half made, and refined the lowest, which it also tried at 24 other places. Another learned potential climbed from 32 copies of the lowest tops. DFT tried 3 of the lowest paths, and a lower one may exist. Moves between sites and conformers are taken to be faster than the step. One calculator jumped between all these structures, which is the likely cause of any warning on its trajectory's energy.", "known_errors": ["Against 15 barriers of small molecules on Ru, Rh, Ir and NiAl, derived from measurements (three are those of functionals that match molecular beams, one of them RPBE), the mean absolute error was 0.41 eV (46% of the mean size) in rev-vdW-DF2, 0.50 (55%) in r²SCAN+rVV10, 0.35 (39%) in optB88-vdW and 0.16 (18%) in RPBE. On average rev-vdW-DF2 put the 7 from the gas 0.56 eV (77%) too low, the 5 splittings on the surface 0.29 eV (31%) too low and the 3 recombinations 0.28 eV (22%) too high. In rev-vdW-DF2, 29 differences between them of over 0.2 eV (0.87 on average) were 58% off, and 86% had the right sign. So rev-vdW-DF2 missed our pass mark (0.2 eV and 25%, with differences under 50% off and 85% right in sign). RPBE met it. Trends between faces are barely tested. No measured case had a halogen, a precursor or a large ligand, or was on Mo or a silicide.", "A random 162 steps were searched again on PET-MAD alone, about three times as hard and from another seed. In rev-vdW-DF2 its top was over 0.1 eV lower (about 14% of a typical barrier) in 24, and that much higher in 11. Only 10 of the lower ones were converged saddles that lead to the products, and those were at most 0.5 eV lower.", "As a test of the program alone, VASP made r²SCAN+rVV10 single points on the same structures for 1099 steps of smaller fragments without spin. Its barriers differed from our DFT code's by a mean 0.004 eV (0.6% of their mean size), and by at most 0.03."], "outcome": "The top is a saddle that was converged on DFT's forces, with a negative curvature along its mode. DFT relaxations from its two sides gave the structures before and after it. Those could stop at 0.05 eV/Å, so either may be a shelf and no true minimum.", "top_above_the_reactants_eV": {"rev-vdW-DF2": 1.32, "r²SCAN+rVV10": 1.54, "optB88-vdW": 1.24, "RPBE": 1.24, "range": "0.30 eV, 22% of their mean size (0.30 eV without RPBE)"}, "top_above_the_free_molecule_eV": {"rev-vdW-DF2": -0.64, "r²SCAN+rVV10": -0.87, "optB88-vdW": -0.61, "RPBE": 0.1, "range": "0.97 eV, 175% of their mean size (0.26 eV without RPBE)", "signs": "differ, but only by RPBE's"}, "reaction_energy_eV": {"rev-vdW-DF2": -0.16, "r²SCAN+rVV10": -0.16, "optB88-vdW": -0.24, "RPBE": -0.33, "range": "0.17 eV, 76% of their mean size (0.08 eV without RPBE)", "signs": "agree"}, "rates": {"about": "By transition-state theory, at kT/h over the highest in free energy of the top and the two sides, with no tunnelling, diffusion or count of equivalent paths. Where two fragments meet, a constant is per site, and is to be multiplied by both coverages. The adsorbate's atoms vibrate harmonically on a rigid slab, with imaginary modes and those under 50 cm⁻¹ raised to that, which understates the entropy of what is loosely bound.", "°C": [200, 300, 400], "forward": {"rev-vdW-DF2_zero_point_change_to_the_top_eV": -0.23, "rev-vdW-DF2_prefactor_over_the_top_at_300_°C_per_s": "8.1e+13", "log10_rate_constant_per_s": {"rev-vdW-DF2": [2.2, 4.4, 5.9], "r²SCAN+rVV10": [-0.1, 2.4, 4.2], "optB88-vdW": [3.0, 5.0, 6.4], "RPBE": [3.0, 5.0, 6.5], "range": [3.1, 2.6, 2.3], "range_without_RPBE": [3.1, 2.6, 2.2]}}, "backward": {"rev-vdW-DF2_zero_point_change_to_the_top_eV": -0.09, "rev-vdW-DF2_prefactor_over_the_top_at_300_°C_per_s": "9.3e+12", "log10_rate_constant_per_s": {"rev-vdW-DF2": [-1.9, 0.8, 2.7], "r²SCAN+rVV10": [-4.2, -1.1, 1.1], "optB88-vdW": [-2.0, 0.7, 2.6], "RPBE": [-2.9, 0.0, 2.0], "range": [2.3, 1.9, 1.6], "range_without_RPBE": [2.3, 1.9, 1.6]}}, "from_the_gas": {"about": "Of an ideal gas that is trapped at every collision, and then either leaves or takes this step, on 15 sites a nm².", "collisions_per_site_and_s_at_10_Pa": [12000.0, 11000.0, 10000.0], "log10_chance_per_collision": {"rev-vdW-DF2": [0.0, 0.0, 0.0], "r²SCAN+rVV10": [0.0, 0.0, 0.0], "optB88-vdW": [0.0, 0.0, 0.0], "RPBE": [-3.3, -3.3, -3.2], "range": [3.3, 3.3, 3.2], "range_without_RPBE": [0.0, 0.0, 0.0]}}}, "in_rev-vdW-DF2": {"apart": {"CHCOH*": "C to 3 Cu (×2)", "CHCO*": "C to 2 Cu", "H*": "H to 3 Cu"}, "along_the_path": {"before": {"eV_against_the_top_on_the_structures_mesh": -0.02, "parting_O4–H5_Å": 1.05, "bonded": "C to 1 Cu"}, "top": {"eV_against_the_top_on_the_structures_mesh": 0.0, "parting_O4–H5_Å": 1.16, "bonded": "C to 2 Cu"}, "after": {"eV_against_the_top_on_the_structures_mesh": -1.48, "parting_O4–H5_Å": 3.08, "bonded": "C to 2 Cu; H to 3 Cu"}}, "at_the_top": {"bonds_to_the_slab_Å": {"C1–Cu(s)": [2.13, 2.26]}, "own_bonds_Å": {"C1–H2": 1.09, "C1–C3": 1.29, "C3–O4": 1.25, "O4–H5": 1.16}, "bader_charge_e": -0.2, "bader_charges_e": {"C1": -0.1, "H2": 0.12, "C3": 0.54, "O4": -1.1, "H5": 0.34}, "work_function_eV": {"clean": 5.02, "with_it": 4.83}, "d_band_centre_of_the_bonded_atoms_when_clean_eV": -2.44, "largest_move_of_a_slab_atom_Å": 0.16, "wavenumbers_cm-1": "671i 64 77 129 209 259 338 424 524 601 882 1083 1128 1925 3112", "structure_Å": "C1 0.00 0.00 1.89; H2 -0.05 0.99 2.33; C3 0.39 -1.08 2.48; O4 0.80 -2.24 2.62; H5 1.30 -2.62 1.66; Cu(s) -1.22 -0.25 0.16; Cu(s) 1.31 -0.20 0.06"}}, "notes": ["No barrier was sought between the gas and its adsorbed state."], "run_times": ["a search for a fragment's poses with the learned potential PET-MAD (69 atoms): 470 s on 16 vCPUs (AMD EPYC).", "a search for a step's saddles with the learned potential PET-MAD (69 atoms): 1,191 s on 16 vCPUs (Intel Xeon).", "rev-vdW-DF2 search for a saddle and its ends in our DFT code, with the learned potential PET-MAD choosing the steps, 2 runs (69 atoms): 477 to 656 s each on 16 vCPUs (AMD EPYC).", "rev-vdW-DF2 relaxation of a slab in our DFT code (64 atoms): 33 s on 16 vCPUs (AMD EPYC).", "rev-vdW-DF2 single point on a slab in our DFT code, with a search for lower electronic states, 3 runs (64 to 69 atoms): 61 to 664 s each on 16 vCPUs (AMD EPYC, Intel Xeon).", "r²SCAN+rVV10 single point on a slab in our DFT code, with a search for lower electronic states, 2 runs (64 to 69 atoms): 156 to 197 s each on 16 vCPUs (AMD EPYC).", "optB88-vdW single point on a slab in our DFT code, with a search for lower electronic states, 2 runs (64 to 69 atoms): 51 to 157 s each on 16 vCPUs (AMD EPYC, Intel Xeon).", "RPBE single point on a slab in our DFT code, with a search for lower electronic states, 2 runs (64 to 69 atoms): 42 to 70 s each on 16 vCPUs (AMD EPYC, Intel Xeon).", "searches for saddles and their ends with a learned potential, and not DFT (69 atoms): 15 s on one shared H100.", "rev-vdW-DF2 force constants of an adsorbate by finite differences in our DFT code (69 atoms): 1,200 s on 16 vCPUs (Intel Xeon)."]}